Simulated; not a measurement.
{"formula": "TmTe", "space_group": "Fm-3m", "property": "the optical frequencies, with the atoms that move in each", "method": {"name": "lattice dynamics at Γ, starting from the crystal as relaxed in r²SCAN+U (U = 5 eV on Tm)", "program": "our DFT code", "run_in": "r²SCAN+U", "as_run": ["Our DFT code calculated the vibrations at Γ from displacements in r²SCAN+U, for the relaxed crystal, in its magnetic order."], "in_general": "The harmonic frequencies at the zone centre of the primitive cell are calculated in the ground state's own method and magnetic order, for a metal or an insulator. They leave out the longitudinal shift, anharmonicity and the rest of the zone, so they can't show that a crystal is stable. Against 15 or more crystals' measurements, r²SCAN's and HSE06's highest frequency was typically 2 or 3% off, more if soft. Our DFT code gives the force constants, or VASP the forces on displaced atoms, from which our own scripts take them. The scripts impose the crystal's symmetry and the acoustic sum rule, and find the modes.", "caveats": ["Its ground states have the 4f electrons of Tm in the valence, without multiplets, so a moment is a spin moment alone. The real Tm²⁺ ion also has a larger orbital moment."]}, "notes": ["Our DFT code calculated the vibrations at Γ from displacements in r²SCAN+U, for the relaxed crystal, in its magnetic order."], "structure": {"cell": {"a": 6.372}, "sites": [["Tm", "4a", 0, 0, 0], ["Te", "4b", 0.5, 0.5, 0.5]], "relaxed_in": "r²SCAN+U (U = 5 eV on Tm)", "starting_structure": "a measured one from the Crystallography Open Database"}, "values": {"lowest_optical_vibration_at_Γ_in_cm⁻¹": 107, "highest_vibration_at_Γ_without_the_longitudinal_shift_in_cm⁻¹": 107}, "notes_on_the_results": {"notes": ["Optical vibrations at Γ in cm⁻¹: 107 (×3). Its kinetic energy is 57% Te and 43% Tm. In a polar crystal these are the transverse frequencies.", "Each element's frequency in cm⁻¹, if one of its atoms moved in every primitive cell, all in step, with the other atoms held, as a root mean square over sites and directions: Tm 70 and Te 81. The root mean square of all the frequencies at Γ, with the three acoustic ones as zero, is 76 cm⁻¹."]}, "run_times": {"this_calculation": ["Our DFT code, r²SCAN+U finite-difference Γ-point phonons with their ground state (2 atoms, 7×7×7 k-mesh, spin-polarised): 21 s on 4 vCPUs (Intel Xeon)."]}}